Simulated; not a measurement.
{"formula": "ZnB4O7", "space_group": "Cmcm", "property": "relaxed structure and formation energy", "method": {"name": "r²SCAN", "program": "dft", "known_error": "On oxides and halides in our tests, it missed measured formation enthalpies by 0.07 eV per atom and volumes by 1% on average."}, "notes": ["A learned potential took the relaxation's first steps, and DFT finished it. No distortion of lower symmetry was looked for, except any that an order of spins or orbitals brings, so the crystal may be unstable against one.", "The hull is built from a list of measured and predicted phases of these elements, in the same method. Most of those were relaxed by a learned potential and then loosely by DFT, which in a few left the potential's cell as it was.", "A label such as B1 counts that element's sites, in the structure's order.", "The formation energy is relative to hcp Zn, α-rhombohedral B and O₂ molecules.", "A real form can lie above another if it is made at high pressure or temperature. DFT can also misrank two forms, as r²SCAN puts rutile above anatase, and hcp Co above bcc.", "The gap in r²SCAN is typically 20 to 30% too narrow, by our tests."], "structure": {"cell": {"a": 10.813, "b": 6.482, "c": 5.163}, "sites": [["Zn", "4c", 0, 0.2336, 0.25], ["B", "8e", 0.2976, 0, 0], ["B", "8g", 0.1174, 0.8079, 0.25], ["O", "4c", 0, 0.9218, 0.25], ["O", "8g", 0.2203, 0.9759, 0.25], ["O", "16h", 0.1279, 0.317, 0.5219]], "relaxed_in": "r²SCAN", "before_relaxation": {"source": "a calculated one from the Materials Project", "space_group": "Cmcm", "cell": {"a": 10.914, "b": 6.549, "c": 5.221}, "sites": [["Zn", "4c", 0, 0.2339, 0.25], ["B", "8e", 0.2976, 0, 0], ["B", "8g", 0.1175, 0.8071, 0.25], ["O", "4c", 0, 0.9203, 0.25], ["O", "8g", 0.2203, 0.9752, 0.25], ["O", "16h", 0.1282, 0.3176, 0.5231]]}}, "values": {"formation_energy_eV_per_atom": -2.42, "energy_above_hull_meV_per_atom": 22, "cohesive_energy_eV_per_atom": 6.26, "band_gap_eV": 6.36, "gap_is_direct": false, "least_direct_gap_eV": 6.56, "density_g_per_cm3": 4.05, "volume_Å3_per_atom": 7.54, "magnetic_order": "none", "dimensions_of_bonding": 3, "is_polar": false, "nearest_neighbours_Å": {"B–O": 1.43, "Zn–O": 2.02}, "neighbours": {"Zn": "5 O (1 at 2.02 and 4 at 2.04 Å) [ZnO₅ square pyramid]", "B1": "4 O (2 at 1.44 and 2 at 1.55 Å)", "B2": "4 O (2 at 1.43, 1 at 1.47 and 1 at 1.56 Å)", "O1": "2 B at 1.47 Å (120° apart) and 1 Zn at 2.02 Å", "O2": "3 B (2 at 1.55 and 1 at 1.56 Å)", "O3": "2 B at 1.43 and 1.44 Å (125° apart) and 1 Zn at 2.04 Å"}, "shortest_distances_of_other_pairs_Å": {"Zn–Zn": 3.98}, "lowest_mixture_of_other_formulas": [{"formula": "B2O3", "space_group": "P3_121", "share_of_atoms": 0.521, "formation_energy_eV_per_atom": -2.544, "structure_is_from": "the Materials Project"}, {"formula": "Zn4B6O13", "space_group": "I-43m", "share_of_atoms": 0.479, "formation_energy_eV_per_atom": -2.308, "structure_is_from": "the Materials Project"}], "energy_above_that_mixture_meV_per_atom": 10}, "notes_on_the_results": {"notes": ["The crystal lies 22 meV per atom above another structure of this formula, one from the Materials Project in space group Pbca. That structure has a formation energy of −2.442 eV per atom and 10.1 Å³ per atom, and is listed with 96 atoms in its primitive cell. On its own mesh of k-points, that structure's gap is 5.6 eV in r²SCAN.", "The relaxed crystal is itself among the listed phases, one from the Materials Project, and the Materials Project or the COD lists a sample in its space group.", "No moments survive from a start with parallel spins.", "The band gap is indirect, from a point near k = (0, 0, 0.27) to Γ. The least direct gap lies at a point near k = (0, 0, 0.06). Here k is in the reciprocal axes of the conventional cell."]}, "run_times": {"relaxation_and_ground_state": ["The learned potential PET-MAD, first guess at the structure, which DFT may not use (24 atoms): 16 s on 4 vCPUs (Intel Xeon).", "r²SCAN single point, 2 runs (24 atoms): 18 s (75 k-points, spin-polarised) and 20 s (216 k-points) on 4 vCPUs.", "r²SCAN relaxation (24 atoms, 75 k-points, 5 steps): 13 s on 16 vCPUs (AMD EPYC).", "r²SCAN single point with band energies, 3 runs (24 atoms, 75 k-points): from 6 s (bands at 11 k-points) to 16 s (bands at 71 k-points) on 4 vCPUs, summing to 29 s.", "Together these used 9.0 vCPU-minutes."]}}